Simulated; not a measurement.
{"formula": "TaMoSe2S2", "space_group": "P-6m2", "property": "plasma frequency and Fermi velocity", "method": {"name": "r²SCAN+rVV10", "program": "The DFT code and BoltzTraP2 26.3.1", "known_error": "In our tests on 28 metals, its plasma frequencies missed the measured ones by 13% in the median and were mostly too high, most of all in the magnets Fe and FeSn, at 1.7 and 2.6 times the measured."}, "notes": ["BoltzTraP2 interpolated the bands from 400 irreducible k-points. The sums over the Fermi surface are at 300 K, without spin–orbit coupling. The plasma frequency is Drude's, unscreened. All electrons are taken to have one mean free path λ, which isn't calculated. Correlations that make electrons heavier are left out.", "These are the figures of the magnetic order that is given, and can change much with that order."], "caution": "The crystal's structure or ground state is in some doubt; see the notes after the results.", "structure": {"cell": {"a": 3.316, "c": 12.674}, "sites": [["Ta", "1a", 0, 0, 0], ["Mo", "1d", "1/3", "2/3", 0.5], ["Se", "2g", 0, 0, 0.3697], ["S", "2h", "1/3", "2/3", 0.123]], "relaxed_in": "r²SCAN+rVV10", "starting_structure": "a calculated one, made by putting other elements into a structure from the Materials Project or the Crystallography Open Database and relaxing it with the learned potential PET-OMat"}, "values": {"plasma_frequency_eV": 1.89, "rms_fermi_velocity_1e5_m_per_s": 2.74, "resistivity_times_mean_free_path_1e-16_ohm_m2": 40.8, "lowest_plasma_frequency_eV": 0.92, "highest_plasma_frequency_eV": 2.23, "resistivity_times_mean_free_path_along_best_axis_1e-16_ohm_m2": 29.4, "resistivity_times_mean_free_path_along_worst_axis_1e-16_ohm_m2": 179, "spin_polarisation_of_current_percent": 9}, "ground_state": {"method": "r²SCAN+rVV10", "program": "dft", "energy_above_hull_meV_per_atom": 0, "magnetic_order": "ferromagnetic", "kind_of_order_is_decided_in_this_method": false}, "notes_on_the_results": {"notes": ["The plasma frequency is 2.23 eV in the ab plane and 0.92 along c, with a root mean square of 1.89.", "The resistivity times λ is 29.4 × 10⁻¹⁶ Ω m² in the ab plane and 179 along c, with a harmonic mean of 40.8.", "The mean plasma frequency is 1.40 eV for the majority spin and 1.28 eV for the minority spin, which add in squares. In these sums the two spins have 0.10 and 0.27 states per eV and atom, with root-mean-square velocities of 3.88 and 2.16 × 10⁵ m/s. With one relaxation time, the current's spin polarisation is 9%, in favour of the majority spin.", "The remaining notes are on the crystal's structure and ground state.", "The magnetic order is undecided, since the lowest states are too close to rank with confidence. DFT often gives a metal weak moments that the real one lacks, so this one's may not be real.", "The moments vanish in a run with spin–orbit coupling, so the magnetic order that is given may exist only without it."]}, "run_times": {"this_property": ["r²SCAN+rVV10 single point with band energies, 5 runs (6 atoms, 900 k-points, spin-polarised): from 15 s (bands at 72 k-points) to 48 s (bands at 320 k-points) on 16 vCPUs (AMD EPYC), summing to 2.2 min.", "BoltzTraP2, band interpolation and Boltzmann transport, 3 runs (6 atoms, 6 bands): from 3 s (176 irreducible k-points) to 5 s (400 irreducible k-points) on 4 vCPUs (AMD EPYC), summing to 12 s.", "Together these used 35 vCPU-minutes."]}}